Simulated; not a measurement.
{"formula": "CaAu2F8", "space_group": "I422", "property": "Seebeck coefficient against doping and temperature", "of": {"carriers": "electrons"}, "method": {"name": "Boltzmann equation at a constant relaxation time, on r²SCAN's bands with spin–orbit coupling", "program": "The DFT code and BoltzTraP2 26.3.1", "known_error": "In our only tests with gaps over 1 eV in r²SCAN, on three oxides and TiCoSb, whose gaps reach 2.2 eV, it fell short of all 14 measured coefficients, typically by a third."}, "notes": ["BoltzTraP2 interpolated the bands from 110 k-points that symmetry leaves distinct, and misses further points near the edges by about 1 meV.", "Each mass is that of one parabolic band with as many electrons and the same conductivity or Seebeck coefficient.", "The values without an axis are for grains of all orientations side by side.", "While one sign of carrier conducts, the coefficient depends on how the relaxation time changes with energy, and not on its length. The second set of values has scattering in proportion to the density of states, which in doped crystals missed measurements by more, nearly always falling short, and sometimes had the wrong sign.", "Doping only moves the Fermi level in the static crystal's bands, which is crude at 10²¹ per cm³. Phonon drag and polarons are left out, and whether the crystal can be so doped or so heated isn't calculated.", "The remaining notes are on the crystal's structure and ground state.", "In our tests on compounds of Rh, Ir, Pd, Pt or Au with oxygen or a halogen, the gap in r²SCAN was typically 30 to 50% narrower than HSE06's, which may itself be too wide."], "caution": "Some of these results are doubtful; see the notes after them.", "values": {"net_doping_per_cm3": [1e+18, 1e+19, 1e+20, 1e+21], "seebeck_coefficient_microvolt_per_K": {"300 K": [-697, -499, -303, -130], "600 K": [-781, -583, -385, -193], "900 K": [-819, -621, -423, -226]}, "seebeck_coefficient_with_scattering_by_density_of_states_microvolt_per_K": {"300 K": [-632, -434, -240, -72], "600 K": [-722, -524, -327, -138], "900 K": [-773, -575, -377, -183]}, "seebeck_coefficient_by_axis_microvolt_per_K": {"a": {"300 K": [-696, -498, -303, -129], "600 K": [-785, -587, -389, -198], "900 K": [-824, -626, -428, -231]}, "c": {"300 K": [-697, -499, -304, -130], "600 K": [-779, -581, -383, -190], "900 K": [-816, -618, -420, -222]}}, "conductivity_over_relaxation_time_1e18_per_ohm_m_s": {"300 K": [0.011, 0.11, 1.1, 9.4], "600 K": [0.0077, 0.077, 0.76, 6.9], "900 K": [0.0056, 0.056, 0.56, 5.1]}, "conductivity_over_relaxation_time_by_axis_1e18_per_ohm_m_s": {"a": {"300 K": [0.0059, 0.059, 0.59, 5.2], "600 K": [0.0043, 0.043, 0.42, 3.9], "900 K": [0.0032, 0.032, 0.32, 3.0]}, "c": {"300 K": [0.02, 0.2, 2.0, 18], "600 K": [0.015, 0.14, 1.4, 13], "900 K": [0.01, 0.1, 1.0, 9.5]}}, "fermi_level_above_the_conduction_band_bottom_eV": {"300 K": [-0.15, -0.09, -0.02, 0.06], "600 K": [-0.36, -0.24, -0.12, 0.01], "900 K": [-0.59, -0.41, -0.23, -0.05]}, "conductivity_mass_in_electron_masses": {"300 K": [2.6, 2.6, 2.7, 3.0], "600 K": [3.7, 3.7, 3.7, 4.1], "900 K": [5.0, 5.0, 5.1, 5.5]}, "seebeck_mass_in_electron_masses": {"300 K": [4.8, 4.8, 4.9, 5.0], "600 K": [4.6, 4.6, 4.6, 4.5], "900 K": [4.2, 4.2, 4.1, 4.0]}, "highest_power_factor_over_relaxation_time_1e10_W_per_m_K2_s": {"300 K": 16, "600 K": 26, "900 K": 26}, "doping_at_that_power_factor_per_cm3": {"300 K": 7e+20, "600 K": 1e+21, "900 K": 1e+21}, "seebeck_coefficient_at_that_power_factor_microvolt_per_K": {"300 K": -150, "600 K": -193, "900 K": -226}, "gap_of_these_bands_eV": 2.48}, "structure": {"cell": {"a": 5.62, "c": 10.505}, "sites": [["Ca", "2a", 0, 0, 0], ["Au", "4d", 0, 0.5, 0.25], ["F", "16k", 0.1642, 0.3173, 0.8793]], "relaxed_in": "r²SCAN", "starting_structure": "a calculated one, made by putting other elements into a structure from the Materials Project or the Crystallography Open Database and relaxing it with the learned potential PET-OMat"}, "ground_state": {"method": "r²SCAN", "program": "dft", "energy_above_hull_meV_per_atom": 15, "magnetic_order": "none"}, "notes_on_the_results": {"notes": ["The bands have a gap of 2.48 eV, against a gap of 2.54 eV without spin–orbit coupling.", "Within 0.3 eV of their bottom, the conduction bands have minima at the zone-boundary point k = (0.5, 0.5, 0) (2 valleys) and at Γ (one valley, 0.16 eV higher). Here k is in the reciprocal axes of the conventional cell. Valleys with a barrier of under 15 meV between them count as one.", "The highest power factor is sought among the dopings of 10¹⁷ to 10²¹ per cm³ that give the coefficient the carriers' own sign, and leave the Fermi level within 0.5 eV of the gap. At 600 and 900 K it is still rising at one of those limits.", "The remaining notes are on the crystal's structure and ground state.", "The crystal lies 15 meV per atom above another structure of this formula, one built by analogy with a form of CdAu₂F₈, in space group P4/mcc."]}, "run_times": {"this_property": ["r²SCAN+SOC single point with band energies, 2 runs (11 atoms, 75 k-points): 10 s (bands at 30 k-points) and 45 s (bands at 112 k-points) on 16 vCPUs (Intel Xeon).", "BoltzTraP2, band interpolation and Boltzmann transport (11 atoms, 16 bands, 110 irreducible k-points): 8 s on 4 vCPUs (Intel Xeon).", "BoltzTraP2, band interpolation and search for valleys (11 atoms, 16 bands, 110 irreducible k-points): 2 s on 4 vCPUs (Intel Xeon).", "Together these used 15 vCPU-minutes."]}}